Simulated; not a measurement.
{"formula": "Cs3KHg2H8", "space_group": "P-3m1", "property": "refractive index and optical absorption", "method": {"name": "r²SCAN by independent particles, moved to HSE06's gap, without excitons, local fields, phonons or spin–orbit coupling", "program": "dft", "known_error": "In our tests on 54 crystals with direct gaps over 1.2 eV, it missed the refractive index measured below the gap by 3% on average, while Abbe numbers were about a quarter too high, and absorption near the edge was often only half the measured."}, "notes": ["If p, d or f levels of Hg form a band edge, spin–orbit coupling mixes them, which can brighten a weak or forbidden transition, though not one that parity forbids, and can shrink the spread between polarisations.", "The remaining notes are on the crystal's structure and ground state.", "The gap in r²SCAN is typically 20 to 30% too narrow, by our tests."], "structure": {"cell": {"a": 6.518, "c": 8.659}, "sites": [["Cs", "1a", 0, 0, 0], ["Cs", "2d", "1/3", "2/3", 0.3171], ["K", "1b", 0, 0, 0.5], ["Hg", "2d", "1/3", "2/3", 0.7693], ["H", "2d", "1/3", "2/3", 0.9703], ["H", "6i", 0.185, 0.815, 0.6859]], "relaxed_in": "r²SCAN", "starting_structure": "a calculated one from the Alexandria database"}, "values": {"refractive_index_at_long_wavelengths": 1.8, "electronic_permittivity": 3.24, "refractive_index_at_589_nm": 1.86, "birefringence_at_long_wavelengths": 0.002, "birefringence_at_589_nm": 0.0, "abbe_number": 19, "onset_of_direct_absorption_at_1_per_μm_eV": 4.58, "onset_above_band_gap_eV": 0.32, "onset_of_direct_absorption_at_10_per_μm_eV": 4.8, "direct_absorption_at_589_nm_per_μm": 0, "efficiency_of_an_ideal_solar_cell_0.5_μm_thick_by_direct_absorption_percent": 0.0}, "ground_state": {"method": "r²SCAN", "program": "dft", "energy_above_hull_meV_per_atom": 20, "magnetic_order": "none"}, "notes_on_the_results": {"notes": ["Every transition is moved up by 0.57 eV, which makes the least direct gap 4.26 eV, as in HSE06. That is also its band gap.", "The transition across r²SCAN's least direct gap, at Γ, is weak: its Kane energy 2|p|²/m is 0.76 eV, as a mean over polarisations (0.00 across c and 2.3 along c). The first transition at that point whose mean Kane energy is 1 eV or more lies 0.35 eV higher.", "Direct absorption that is under 1 per μm, but can still matter in a thick piece, begins at the least direct gap of 4.26 eV.", "Some polarisation reaches 1 per μm at 4.33 eV, and at 4.59 eV all of them do, a spread of 0.27 eV. By axis, it is first reached at 4.59 eV across c and 4.33 eV along c.", "Up to 11 eV, the mean ε₂, smoothed by 0.1 eV, has a peak of 6.6 at 5.8 eV.", "The onsets share the error of HSE06's gap. In our tests on crystals other than halides to which it gave 4 to 6 eV, HSE06 missed 14 measured band gaps by 0.4 eV on average, nearly always too narrow, and 28 edges of absorption by as much, either way."]}, "run_times": {"this_property": ["HSE06 single point with band energies (14 atoms, 18 k-points, bands at 2 k-points): 7 s on 16 vCPUs (AMD EPYC).", "r²SCAN single point with independent-particle optics (14 atoms, 72 k-points, 102 bands, k·p interpolation between the k-points): 25 s on 4 vCPUs (AMD EPYC).", "r²SCAN single point with independent-particle optics (14 atoms, 72 k-points, 1 k-point for the optics, 31 empty bands): 7 s on 4 vCPUs (AMD EPYC).", "Together these used 4.0 vCPU-minutes."]}}